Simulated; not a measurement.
{"material": "amorphous Sc₂O₃ on monolayer MoS₂", "family": "amorphous insulators on monolayer channels", "design": {"channel": "MoS2", "host": "Sc", "guest": null, "share": 0.2, "nitrogen": 0}, "what": "one periodic stack of amorphous Sc₂O₃ and monolayer MoS₂, with two interfaces", "formula": "Mo12Sc46H8O73S24", "method": "A stack is periodic, with one perfect trigonal prismatic sheet of 12 formula units between the two faces of a film of the insulator. The film was melted and quenched alone by the learned potential PET-MAD, with every mass set to 25 u, and four hydrogens on each face, which extra anions balance (two H₂O in an oxide). Restraints kept it within 21 Å, the anions apart, and each hydrogen on an anion near its face. That potential, with D3's dispersion, laid the sheet on the film and set the stack's height. Then r²SCAN+rVV10 relaxed its atoms for up to about eight steps at Γ, and r²SCAN at one other k-point lined up the sheet and the film's middle by the potentials at their atoms. The insulator's edges are medians over 6 cells of the glass alone, which PET-MAD quenched and r²SCAN relaxed. They are from PBE0 with 1/ε∞ of exact exchange, in one snapshot of PET-MAD's zero-point and 300 K vibrations. The sheet is cut from the 2H crystal, as r²SCAN+rVV10 relaxes that. Its edges are the free sheet's in HSE06, each moved as spin–orbit coupling moves r²SCAN's. The code is our DFT code, but for the crystal, the spin–orbit shifts and the glass's ε∞, which are VASP's.", "check_against_measurements": {"summary": "This method failed its check, against 20 barriers for holes by photoemission on MoS₂ and WS₂ of one or more layers. A change of insulator was 1.31 eV off (root mean square), where 0.5 was allowed and predicting no change gives 1.28. The values were 1.0 eV off, and the worst, one each of TiO₂ and ZnO, 2.5 eV. Three changes of channel on silica were 0.95 eV off, against 0.57. Six conduction edges by internal photoemission were from 0.4 eV too low to 1.4 eV too high. These figures are from before hydrogen was tethered to the anions in the melt. The channel's gap, which the barrier for electrons subtracts, is unchecked, as are the density, the permittivity and the bonds.", "properties": {}}, "caveats": ["The barriers rest on the dipoles of the film's faces, which the potential and the assumed amount of hydrogen set, and the standard errors leave that out. The potential feels no long-range field, and nothing keeps a film unpolarised. So a stack's barriers are for the film's middle, between faces whose own can differ by 2 eV. An insulator that is grown on a sheet may meet it quite differently, and its screening of the sheet's gap isn't included.", "A stack has a gap if r²SCAN gives it over 0.3 eV at its one k-point. The others are averaged in, and the mean is unsound if they are the majority.", "By our own rule, a cell is partly crystallised if its cations' strongest Bragg peak is over half a perfect crystal's. Glassy ones have 0.15 to 0.4 of it, and some lie between.", "The hybrid's gaps of these glasses can miss those of real films by about 2 eV either way. Silica's is 9.9 eV against a measured 8.9 (Afanas'ev and Stesmans, 2000).", "The quick quench leaves defects in some films, such as molecules of water, or silicon with under four anions."], "this_stack": {"electron_barrier_ev": 3.314, "hole_barrier_ev": 0.375, "r2scan_gap_at_one_k_point_ev": 1.527}, "mean_of_all_stacks": {"electron_barrier_ev": 2.742, "hole_barrier_ev": 0.947, "percent_with_a_gap": 100.0}, "partly_crystallised": false, "strongest_bragg_peak_of_the_cations": 0.425, "closest_pair_across_without_hydrogen": {"atoms": "S–O", "angstrom": 3.13}, "hydrogens_on_no_anion": 0, "oxygens_with_two_or_more_hydrogens": 0, "quench_ps": 14.4, "structure_from_learned_potential": {"lattice_angstrom": [[11.0, 0.0, 0.0], [-5.5, 9.526, 0.0], [0.0, 0.0, 25.966]], "sites_fractional": [["Mo", 0.1661, 0.6687, 0.0429], ["S", 0.8339, 0.3357, 0.9835], ["S", 0.8339, 0.3365, 0.1031], ["Mo", 0.3326, 0.0018, 0.0435], ["S", 0.9996, 0.669, 0.9832], ["S", 0.0001, 0.6688, 0.103], ["Mo", 0.1665, 0.1691, 0.044], ["S", 0.8329, 0.8352, 0.984], ["S", 0.8337, 0.8357, 0.1037], ["Mo", 0.3335, 0.5023, 0.0439], ["S", 0.0007, 0.1689, 0.984], ["S", 0.0002, 0.1698, 0.1036], ["Mo", 0.4992, 0.8348, 0.0437], ["S", 0.1675, 0.5022, 0.9835], ["S", 0.1664, 0.5031, 0.1032], ["Mo", 0.4999, 0.3359, 0.0439], ["S", 0.166, 0.0026, 0.9839], ["S", 0.1659, 0.0018, 0.1036], ["Mo", 0.6667, 0.6689, 0.044], ["S", 0.3335, 0.3358, 0.9842], ["S", 0.3333, 0.3359, 0.1038], ["Mo", 0.8346, 0.0023, 0.0437], ["S", 0.5001, 0.6684, 0.9841], ["S", 0.4998, 0.6691, 0.1039], ["Mo", 0.6669, 0.1695, 0.0434], ["S", 0.3336, 0.8362, 0.9833], ["S", 0.3314, 0.8347, 0.1032], ["Mo", 0.8334, 0.5024, 0.0432], ["S", 0.4995, 0.1694, 0.9838], ["S", 0.4999, 0.1688, 0.1034], ["Mo", 0.9994, 0.8352, 0.0435], ["S", 0.666, 0.5024, 0.984], ["S", 0.6674, 0.5025, 0.1036], ["Mo", 0.0004, 0.3356, 0.0434], ["S", 0.6672, 0.0016, 0.984], ["S", 0.6677, 0.0033, 0.1028], ["O", 0.9105, 0.097, 0.4659], ["Sc", 0.1057, 0.6028, 0.8342], ["O", 0.423, 0.2212, 0.395], ["O", 0.1881, 0.3989, 0.563], ["O", 0.8666, 0.5165, 0.4057], ["O", 0.1859, 0.5187, 0.7904], ["O", 0.6534, 0.756, 0.6179], ["O", 0.574, 0.6501, 0.8166], ["O", 0.2376, 0.6807, 0.2911], ["O", 0.9746, 0.8452, 0.6765], ["Sc", 0.8193, 0.4185, 0.5853], ["Sc", 0.7429, 0.1456, 0.4844], ["Sc", 0.6158, 0.4254, 0.6601], ["O", 0.1587, 0.9662, 0.4859], ["Sc", 0.221, 0.0234, 0.4037], ["O", 0.4537, 0.4824, 0.6442], ["O", 0.9241, 0.8127, 0.5654], ["O", 0.3783, 0.5525, 0.2697], ["O", 0.4268, 0.7975, 0.4986], ["Sc", 0.5677, 0.9659, 0.7296], ["O", 0.7358, 0.0918, 0.3974], ["O", 0.6634, 0.8308, 0.7164], ["O", 0.9446, 0.3363, 0.6108], ["Sc", 0.306, 0.6317, 0.4541], ["Sc", 0.7462, 0.2603, 0.7938], ["O", 0.5463, 0.7115, 0.4044], ["O", 0.2065, 0.9183, 0.6084], ["Sc", 0.4839, 0.6707, 0.6723], ["Sc", 0.8907, 0.7039, 0.3791], ["O", 0.902, 0.0884, 0.6545], ["Sc", 0.576, 0.1061, 0.5889], ["O", 0.0186, 0.5801, 0.5637], ["O", 0.2981, 0.9755, 0.707], ["Sc", 0.7165, 0.8356, 0.7927], ["O", 0.357, 0.9475, 0.4206], ["Sc", 0.5226, 0.0998, 0.3745], ["O", 0.3799, 0.7535, 0.7193], ["O", 0.6503, 0.1337, 0.864], ["O", 0.3514, 0.2738, 0.5104], ["O", 0.6428, 0.3811, 0.8122], ["O", 0.516, 0.5928, 0.5302], ["O", 0.5554, 0.8803, 0.8028], ["Sc", 0.5271, 0.593, 0.3337], ["O", 0.1588, 0.6839, 0.4758], ["Sc", 0.4418, 0.7805, 0.2677], ["O", 0.3435, 0.4417, 0.3612], ["O", 0.2391, 0.4287, 0.4605], ["Sc", 0.572, 0.3231, 0.5052], ["O", 0.7179, 0.5795, 0.7203], ["Sc", 0.9609, 0.1284, 0.39], ["O", 0.2381, 0.2024, 0.6247], ["O", 0.6922, 0.5741, 0.347], ["Sc", 0.6325, 0.3951, 0.3881], ["O", 0.6487, 0.2454, 0.4417], ["O", 0.0464, 0.6573, 0.7723], ["O", 0.4866, 0.8921, 0.2083], ["O", 0.5288, 0.0972, 0.7753], ["Sc", 0.5711, 0.498, 0.7717], ["Sc", 0.3166, 0.8362, 0.6582], ["O", 0.1465, 0.1572, 0.41], ["O", 0.4835, 0.91, 0.3364], ["O", 0.8895, 0.8316, 0.7883], ["Sc", 0.0932, 0.5271, 0.7243], ["O", 0.6861, 0.2781, 0.6445], ["O", 0.2052, 0.1553, 0.7301], ["Sc", 0.553, 0.8003, 0.5548], ["Sc", 0.6436, 0.893, 0.3647], ["O", 0.6572, 0.0128, 0.5468], ["Sc", 0.0775, 0.2846, 0.4975], ["O", 0.4799, 0.3229, 0.7215], ["Sc", 0.7215, 0.6442, 0.5663], ["O", 0.9344, 0.3479, 0.4721], ["Sc", 0.1491, 0.5312, 0.606], ["O", 0.6809, 0.2778, 0.3418], ["O", 0.6099, 0.7802, 0.3008], ["O", 0.0099, 0.3168, 0.3558], ["O", 0.8911, 0.3872, 0.7314], ["O", 0.3065, 0.0357, 0.83], ["O", 0.7751, 0.5279, 0.515], ["O", 0.4143, 0.5299, 0.7386], ["O", 0.556, 0.4589, 0.4462], ["O", 0.8057, 0.5755, 0.6245], ["Sc", 0.3675, 0.1307, 0.7579], ["Sc", 0.1686, 0.0229, 0.6712], ["Sc", 0.9184, 0.7161, 0.7411], ["O", 0.7619, 0.1203, 0.7442], ["Sc", 0.3917, 0.4194, 0.5689], ["Sc", 0.8347, 0.2373, 0.6789], ["Sc", 0.3021, 0.349, 0.697], ["O", 0.42, 0.0748, 0.5389], ["O", 0.3643, 0.6958, 0.6123], ["Sc", 0.4542, 0.9664, 0.8398], ["O", 0.2359, 0.6279, 0.385], ["Sc", 0.3049, 0.889, 0.493], ["O", 0.5292, 0.9771, 0.6516], ["Sc", 0.3951, 0.6687, 0.7912], ["Sc", 0.013, 0.7346, 0.6107], ["O", 0.0914, 0.8301, 0.3694], ["Sc", 0.8427, 0.3204, 0.3881], ["Sc", 0.2594, 0.8039, 0.3505], ["O", 0.8631, 0.9459, 0.3484], ["O", 0.567, 0.3934, 0.5798], ["O", 0.9114, 0.4042, 0.8478], ["Sc", 0.9347, 0.9296, 0.5019], ["Sc", 0.2028, 0.4924, 0.3316], ["Sc", 0.3396, 0.3366, 0.4267], ["O", 0.7256, 0.8171, 0.5152], ["O", 0.1562, 0.4084, 0.6731], ["O", 0.8537, 0.778, 0.4402], ["Sc", 0.644, 0.6679, 0.4604], ["O", 0.3052, 0.757, 0.8463], ["O", 0.0547, 0.1171, 0.5465], ["O", 0.7047, 0.261, 0.5383], ["Sc", 0.2393, 0.0905, 0.5502], ["Sc", 0.0622, 0.2273, 0.612], ["O", 0.1156, 0.6543, 0.6611], ["O", 0.3264, 0.0223, 0.3289], ["Sc", 0.9562, 0.547, 0.4821], ["Sc", 0.8128, 0.8857, 0.6621], ["H", 0.3714, 0.4988, 0.2396], ["H", 0.8608, 0.9348, 0.3116], ["H", 0.557, 0.953, 0.1844], ["H", 0.3233, 0.0671, 0.2978], ["H", 0.8939, 0.3651, 0.8821], ["H", 0.2087, 0.9882, 0.8391], ["H", 0.6884, 0.1531, 0.8983], ["H", 0.6636, 0.4016, 0.8482]]}, "structure_after_r2scan": {"lattice_angstrom": [[11.0, 0.0, 0.0], [-5.5, 9.526, 0.0], [0.0, 0.0, 25.966]], "sites_fractional": [["Mo", 0.178, 0.6583, 0.0283], ["S", 0.8431, 0.3227, 0.9696], ["S", 0.8444, 0.3251, 0.089], ["Mo", 0.3438, 0.9909, 0.0294], ["S", 0.0112, 0.6576, 0.9678], ["S", 0.0111, 0.6579, 0.0883], ["Mo", 0.1773, 0.1576, 0.0287], ["S", 0.8436, 0.8247, 0.9684], ["S", 0.8441, 0.8234, 0.0888], ["Mo", 0.3443, 0.4912, 0.0285], ["S", 0.0104, 0.1574, 0.9687], ["S", 0.0113, 0.158, 0.0891], ["Mo", 0.5099, 0.8235, 0.0295], ["S", 0.1772, 0.4909, 0.9681], ["S", 0.178, 0.4918, 0.0886], ["Mo", 0.5106, 0.3242, 0.0288], ["S", 0.1779, 0.9912, 0.9686], ["S", 0.1762, 0.9904, 0.0889], ["Mo", 0.677, 0.6576, 0.0285], ["S", 0.3442, 0.3241, 0.9685], ["S", 0.344, 0.3245, 0.0887], ["Mo", 0.8446, 0.9908, 0.0292], ["S", 0.5104, 0.6583, 0.9685], ["S", 0.5104, 0.6567, 0.0891], ["Mo", 0.6766, 0.1571, 0.0295], ["S", 0.3459, 0.8263, 0.969], ["S", 0.3428, 0.8234, 0.0893], ["Mo", 0.844, 0.4911, 0.0285], ["S", 0.5103, 0.1568, 0.9691], ["S", 0.5102, 0.1579, 0.0895], ["Mo", 0.0106, 0.8242, 0.0283], ["S", 0.6769, 0.4907, 0.9683], ["S", 0.6777, 0.4912, 0.0887], ["Mo", 0.011, 0.3243, 0.0289], ["S", 0.677, 0.9899, 0.9696], ["S", 0.6774, 0.9904, 0.0894], ["O", 0.9055, 0.1004, 0.4705], ["Sc", 0.1068, 0.6151, 0.838], ["O", 0.4182, 0.2227, 0.3987], ["O", 0.1861, 0.4031, 0.5673], ["O", 0.8608, 0.5193, 0.4104], ["O", 0.1853, 0.5261, 0.7964], ["O", 0.6483, 0.7593, 0.6224], ["O", 0.5695, 0.6521, 0.822], ["O", 0.2351, 0.6837, 0.2935], ["O", 0.9704, 0.8486, 0.6822], ["Sc", 0.8155, 0.4216, 0.5899], ["Sc", 0.7381, 0.1494, 0.4885], ["Sc", 0.6128, 0.4274, 0.6651], ["O", 0.1551, 0.9674, 0.4904], ["Sc", 0.215, 0.0231, 0.4085], ["O", 0.4512, 0.4859, 0.6491], ["O", 0.9191, 0.8182, 0.5712], ["O", 0.3748, 0.5546, 0.2741], ["O", 0.4202, 0.7962, 0.5028], ["Sc", 0.5689, 0.971, 0.7334], ["O", 0.7324, 0.0962, 0.4014], ["O", 0.6633, 0.8349, 0.7211], ["O", 0.9427, 0.3398, 0.6138], ["Sc", 0.2994, 0.633, 0.4575], ["Sc", 0.7472, 0.2715, 0.7948], ["O", 0.5445, 0.7173, 0.4078], ["O", 0.2019, 0.9235, 0.6142], ["Sc", 0.4804, 0.6737, 0.6766], ["Sc", 0.8857, 0.707, 0.3835], ["O", 0.9013, 0.0926, 0.6592], ["Sc", 0.5719, 0.1097, 0.5935], ["O", 0.0146, 0.5853, 0.5682], ["O", 0.2924, 0.979, 0.7132], ["Sc", 0.7149, 0.8359, 0.7972], ["O", 0.3534, 0.9489, 0.424], ["Sc", 0.5163, 0.1034, 0.3778], ["O", 0.3779, 0.7586, 0.7247], ["O", 0.6646, 0.1441, 0.8647], ["O", 0.3489, 0.2762, 0.515], ["O", 0.6274, 0.3751, 0.8175], ["O", 0.5139, 0.5942, 0.5352], ["O", 0.5588, 0.8864, 0.8075], ["Sc", 0.5243, 0.5984, 0.3387], ["O", 0.153, 0.6852, 0.4787], ["Sc", 0.4377, 0.7804, 0.2697], ["O", 0.3405, 0.4457, 0.3657], ["O", 0.2329, 0.4299, 0.4639], ["Sc", 0.5683, 0.3276, 0.5097], ["O", 0.7139, 0.5813, 0.7263], ["Sc", 0.9557, 0.1305, 0.3943], ["O", 0.2351, 0.2074, 0.6301], ["O", 0.6882, 0.578, 0.3516], ["Sc", 0.6282, 0.398, 0.3924], ["O", 0.6446, 0.2495, 0.4459], ["O", 0.0519, 0.6683, 0.7755], ["O", 0.477, 0.8607, 0.2014], ["O", 0.526, 0.1001, 0.7781], ["Sc", 0.5643, 0.4991, 0.7767], ["Sc", 0.3124, 0.8414, 0.664], ["O", 0.1409, 0.1573, 0.4142], ["O", 0.4795, 0.9155, 0.3373], ["O", 0.8866, 0.8296, 0.7952], ["Sc", 0.0966, 0.5355, 0.7291], ["O", 0.6861, 0.2827, 0.6495], ["O", 0.2018, 0.1603, 0.7362], ["Sc", 0.548, 0.8026, 0.5593], ["Sc", 0.6378, 0.8979, 0.3678], ["O", 0.6512, 0.0152, 0.551], ["Sc", 0.0723, 0.289, 0.5019], ["O", 0.4751, 0.3254, 0.7261], ["Sc", 0.717, 0.6484, 0.5712], ["O", 0.9293, 0.352, 0.4764], ["Sc", 0.1459, 0.5355, 0.6103], ["O", 0.6765, 0.2814, 0.3457], ["O", 0.6058, 0.7844, 0.3038], ["O", 0.007, 0.3202, 0.3602], ["O", 0.892, 0.3965, 0.7353], ["O", 0.3195, 0.0554, 0.8397], ["O", 0.7681, 0.5306, 0.5198], ["O", 0.4102, 0.5339, 0.7433], ["O", 0.55, 0.4612, 0.4502], ["O", 0.8013, 0.5792, 0.6294], ["Sc", 0.3637, 0.1357, 0.7639], ["Sc", 0.1642, 0.0272, 0.6771], ["Sc", 0.9153, 0.7182, 0.7461], ["O", 0.7615, 0.1289, 0.7475], ["Sc", 0.3877, 0.4204, 0.574], ["Sc", 0.8387, 0.2457, 0.6828], ["Sc", 0.2972, 0.3522, 0.7017], ["O", 0.414, 0.073, 0.5436], ["O", 0.3607, 0.6991, 0.6175], ["Sc", 0.4622, 0.9776, 0.8429], ["O", 0.2354, 0.6335, 0.3876], ["Sc", 0.3008, 0.89, 0.4968], ["O", 0.5245, 0.9803, 0.6562], ["Sc", 0.3945, 0.6744, 0.7962], ["Sc", 0.0087, 0.7385, 0.6159], ["O", 0.0871, 0.8313, 0.3735], ["Sc", 0.8387, 0.3242, 0.3921], ["Sc", 0.2555, 0.8076, 0.3528], ["O", 0.856, 0.9455, 0.3536], ["O", 0.5622, 0.3917, 0.5854], ["O", 0.9089, 0.4212, 0.8485], ["Sc", 0.93, 0.933, 0.5066], ["Sc", 0.1991, 0.4942, 0.3355], ["Sc", 0.334, 0.3374, 0.4309], ["O", 0.7211, 0.8201, 0.5195], ["O", 0.1517, 0.4128, 0.6779], ["O", 0.8503, 0.7781, 0.4458], ["Sc", 0.6397, 0.6704, 0.4647], ["O", 0.307, 0.769, 0.8505], ["O", 0.0529, 0.1209, 0.5506], ["O", 0.7007, 0.2643, 0.5428], ["Sc", 0.2356, 0.0912, 0.5551], ["Sc", 0.0597, 0.2304, 0.6156], ["O", 0.113, 0.6588, 0.6656], ["O", 0.3203, 0.0252, 0.3321], ["Sc", 0.9501, 0.5505, 0.4867], ["Sc", 0.81, 0.8889, 0.6656], ["H", 0.3686, 0.5027, 0.2435], ["H", 0.8503, 0.9267, 0.3172], ["H", 0.5614, 0.9264, 0.184], ["H", 0.3144, 0.0801, 0.3047], ["H", 0.8739, 0.3835, 0.8823], ["H", 0.224, 0.0066, 0.8517], ["H", 0.7265, 0.1329, 0.8879], ["H", 0.6479, 0.3935, 0.8537]]}, "definitions": "The barrier for holes is the channel's valence edge less the insulator's, and that for electrons is the insulator's conduction edge less the channel's. By our own rule, the glass's valence edge passes over one filled level for every 20 anions, which in oxides usually puts it 0.2 to 0.7 eV under the highest, and with nitrogen can put it further. Its conduction edge passes over up to as many empty levels that are spread over fewer than ten atoms.", "run_times": ["r²SCAN and HSE06 on the channel in our DFT code, 2 runs (3 to 12 atoms): 8 to 30 s each on 16 vCPUs (AMD EPYC, Intel Xeon).", "melt, quench and vibrations of the glass with PET-MAD, 6 runs (105 atoms): 959 to 2,937 s each on 4 vCPUs (AMD EPYC, Intel Xeon).", "r²SCAN relaxation of the glass in our DFT code, 6 runs (105 atoms): 75 to 466 s each on 16 vCPUs (AMD EPYC, Intel Xeon).", "levels of the glass in our DFT code, once with HSE06 and twice with dielectric-dependent PBE0, 6 runs (105 atoms): 253 to 497 s each on 16 vCPUs (AMD EPYC).", "melt and quench of the film with PET-MAD, 16 runs (127 atoms): 1,315 to 2,535 s each on 4 vCPUs (AMD EPYC, Intel Xeon).", "relaxation of the sheet on the film with PET-MAD and D3, 16 runs (163 atoms): 254 to 570 s each on 4 vCPUs (AMD EPYC, Intel Xeon).", "r²SCAN+rVV10 relaxation of the stack in our DFT code, 16 runs (163 atoms): 51 to 267 s each on 16 vCPUs (AMD EPYC, Intel Xeon)."]}